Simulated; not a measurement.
{"formula": "TiNi9Al2", "space_group": "P4/mmm", "property": "magnetic moments under pressure", "method": {"name": "r²SCAN, from cells of slightly less and more volume with the shape and atoms relaxed, at 0 K", "program": "dft", "known_error": "In our tests of r²SCAN on three strongly magnetic metals, the net moment's fall with pressure was within 12% of the measured one in two of them, but three times too small in YFe₂, and in 29 crystals whose d ln m/d ln V was 1 or more, another meta-GGA found no magnetic order in half, and typically differed by a factor of two in the rest."}, "caution": "The crystal's structure or ground state is in some doubt; see the notes after the results.", "values": {"log_moment_slope_with_log_volume": 1.3, "hydrostatic_bulk_modulus_GPa": 206}, "structure": {"cell": {"a": 3.547, "c": 10.573}, "sites": [["Ti", "1a", 0, 0, 0], ["Ni", "1c", 0.5, 0.5, 0], ["Ni", "2e", 0, 0.5, 0.5], ["Ni", "2h", 0.5, 0.5, 0.335], ["Ni", "4i", 0, 0.5, 0.1693], ["Al", "2g", 0, 0, 0.3358]], "relaxed_in": "r²SCAN", "starting_structure": "a calculated one from the Alexandria database"}, "ground_state": {"method": "r²SCAN", "program": "dft", "energy_above_hull_meV_per_atom": 0, "magnetic_order": "ferromagnetic", "kind_of_order_is_decided_in_this_method": false}, "notes_on_the_results": {"notes": ["With 2% less and more volume (steps of 0.02 in ln V), and the shape and atoms relaxed, in the same magnetic order, the pressure changes by +4.31 and −3.94 GPa, which is a bulk modulus of 206 GPa. Each 1% of volume changes a by 0.33% and c by 0.33%.", "The integral of the spin density's size, which is 0.24 μB per atom, changes by −2.52% when squeezed and by +2.66% when stretched, so d ln m/d ln V is 1.30. The net moment changes by −0.023 and +0.024 μB per formula unit.", "The remaining notes are on the crystal's structure and ground state.", "The magnetic order is undecided, since the lowest states are too close to rank with confidence. DFT often gives a metal weak moments that the real one lacks, so this one's may not be real."]}, "run_times": {"this_property": ["r²SCAN relaxation in a fixed cell, 7 runs (12 atoms, 726 k-points, spin-polarised): from 16 s (1 step) to 83 s (3 steps) on 16 vCPUs, summing to 3.9 min."]}}